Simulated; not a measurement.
{"formula": "Bi2Si3O9", "space_group": "P6_3/m", "property": "point defect", "of": {"defect": "As on Si's site"}, "method": {"name": "HSE06 supercell at one k-point, with the atoms held where r²SCAN left them after a search in PBEsol, and corrected for its size", "program": "VASP 6.6.1, with our DFT code for the band gap and the permittivities, and pydefect 0.10.1 for the correction", "known_error": "Twenty donors' levels were 0.13 eV from measured ones on average, but the eight deeper than 0.1 eV were 0.3 off and the worst 1.2."}, "notes": ["Charges from +1 to −1 were calculated, in a supercell of 84 atoms whose images lie 9.5 Å apart. There, at one mean-value k-point, away from Γ, VASP relaxed twelve defect structures with PBEsol, and then, with r²SCAN, the best at each charge that the defect held. A relaxation stops, often at its first step in the second functional, once it is predicted to gain under 4 meV more in the first or 8 meV in the second, and that gain is counted. One that runs out of steps may have up to 50 meV left. The size correction (after Kumagai and Oba) uses a static permittivity of 7.3 to 11.1 by axis.", "Only the nearest neighbours are listed, so longer bonds may be left out.", "In such a compound of Bi, HSE06's gap may be too wide as well as too narrow, and the levels' depths err with it.", "The remaining notes are on the crystal's structure and ground state.", "With spin–orbit coupling a gap in r²SCAN is usually too narrow, so it needn't be nearer the real one than the gap without."], "values": {"host_band_gap_eV": 5.09, "stable_charges": [1, -1], "transition_levels": [{"charges": "+1/-1", "above_valence_band_eV": 3.19, "below_conduction_band_eV": 1.89}]}, "structure": {"cell": {"a": 6.844, "c": 9.51}, "sites": [["Bi", "4f", "1/3", "2/3", 0.0252], ["Si", "6h", 0.2793, 0.0653, 0.25], ["O", "6h", 0.0565, 0.8102, 0.25], ["O", "12i", 0.0787, 0.6632, 0.6086]], "relaxed_in": "r²SCAN", "starting_structure": "a calculated one from the Materials Project"}, "ground_state": {"method": "r²SCAN", "program": "our DFT code", "energy_above_hull_meV_per_atom": 3, "magnetic_order": "none"}, "notes_on_the_results": {"notes": ["VASP then ran HSE06 on three of the defect's structures and on the perfect cell, with the atoms held. Those are the states that were stable in r²SCAN or might become so, and the hybrid hasn't tested any other charge. The valence-band top is the perfect cell's highest level, moved by r²SCAN's step from its k-point to the true top, and the gap of 5.1 eV is HSE06's by our DFT code. These values leave out spin–orbit coupling, which narrows the ground state's gap by 0.31 eV.", "As the Fermi level rises through the gap, the defect's charge goes from +1 to −1. (+1/−1) lies 3.19 eV above the valence-band top and 1.89 eV below the conduction-band bottom. It takes more than one electron at once (negative U), and there the charge 0 lies 0.53 eV higher.", "Counting from the valence-band top, the study from r²SCAN's energies, in the same gap, has (+1/−1) at 3.09 eV.", "At a charge of +1, it has 4 O at 1.67 to 1.72 Å, where Si had 4 O at 1.61 to 1.65 Å. At a charge of −1, it has 3 O at 1.77 to 1.86 Å, where Si had 4 O at 1.61 to 1.65 Å (of which 1 O is now 2.65 Å away), and one O atom has moved 1.2 Å away from the defect's site.", "The remaining notes are on the crystal's structure and ground state.", "Without spin–orbit coupling, a wide gap in r²SCAN of an oxide of Bi is typically within about 10% of the measured edge of absorption."]}, "run_times": {"this_property": ["Our DFT code, r²SCAN single point (28 atoms, 48 k-points): 11 s on 4 vCPUs (AMD EPYC).", "Our DFT code, r²SCAN single point (28 atoms, 144 k-points): 8 s on 16 vCPUs (AMD EPYC).", "Our DFT code, HSE06 single point (28 atoms, 18 k-points): 41 s on 16 vCPUs (AMD EPYC).", "Our DFT code, r²SCAN single point with band energies (28 atoms, 75 k-points, bands at 4 k-points): 20 s on 4 vCPUs (AMD EPYC).", "Our DFT code, r²SCAN DFPT Γ-point phonons, permittivity and Born charges with their ground state (28 atoms, 48 k-points, further k-points of its own for the field's response): 85 s on 16 vCPUs (Intel Xeon).", "pydefect, finite-size charge corrections, 13 runs: 2 to 3 s each on 4 vCPUs, summing to 28 s.", "Its runs, timed or not, include those on the perfect crystal, and the semilocal search for the defect's structures."]}}